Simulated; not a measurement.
{"formula": "Cs2K2IrO4", "space_group": "C2/m", "property": "Bader charges", "method": {"name": "r²SCAN, with Bader's analysis of the density", "program": "our DFT code", "known_error": "In our tests on over 100 crystals, our DFT code's and VASP's mean charges of an element differed by 0.01 e in the median, and by about 0.3 e at most, in perchlorates, where our DFT code's match a calculation with all the electrons."}, "notes": ["A Bader charge is not an oxidation state: in a salt it's usually smaller, and in an alloy it also counts how the atoms share the space.", "Our own script averages the atoms' charges, and gives any maximum of the density on a bond between two like atoms of a non-metal or metalloid to those atoms.", "The values leave out spin–orbit coupling.", "The remaining notes are on the crystal's structure and ground state.", "With spin–orbit coupling a gap in r²SCAN is usually too narrow, so it needn't be nearer the real one than the gap without.", "The magnetic orders were compared without spin–orbit coupling, which is strong on Ir, and can change which is lowest.", "r²SCAN can choose the wrong magnetic order, or give one to a crystal that really has none."], "caution": "The crystal's structure or ground state is in some doubt; see the notes after the results.", "values": {"mean_charges_e": {"Cs": 0.81, "K": 0.83, "Ir": 1.33, "O": -1.15}, "mean_basin_volumes_Å3": {"Cs": 33.8, "K": 20.5, "Ir": 21.6, "O": 16.3}}, "structure": {"cell": {"a": 10.322, "b": 6.541, "c": 6.186, "beta": 110.52}, "sites": [["Cs", "4i", 0.3869, 0, 0.1772], ["K", "4i", 0.2011, 0, 0.5862], ["Ir", "2a", 0, 0, 0], ["O", "8j", 0.1136, 0.2064, 0.1968]], "relaxed_in": "r²SCAN", "starting_structure": "a calculated one, made by putting other elements into a structure from the Materials Project or the Crystallography Open Database and relaxing it with the learned potential PET-OMat"}, "ground_state": {"method": "r²SCAN", "program": "our DFT code", "energy_above_hull_meV_per_atom": 5, "magnetic_order": "antiferromagnetic"}, "notes_on_the_results": {"notes": ["The remaining notes are on the crystal's structure and ground state.", "Without a U, the gap in r²SCAN of a compound with moments on an open d shell can be several times too narrow."]}, "run_times": {"this_property": ["Our DFT code, r²SCAN single point with Bader charges (18 atoms, 98 k-points, spin-polarised): 26 s on 16 vCPUs (Intel Xeon)."]}}